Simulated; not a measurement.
{"formula": "Mn2HfTaO8", "space_group": "Cmmm", "property": "orbital make-up of the electronic states", "method": {"name": "r²SCAN+U (U = 1.7 eV on Mn), with Löwdin's projections of the states", "program": "our DFT code", "known_error": "In our tests on eleven compounds of Cr to Ni, VASP's U, which acts on other orbitals than our DFT code's, gave the d states 1 to 9 points more of the valence edge, in one made the lowest empty state another band's, and moved the d states' centre up by up to 0.4 eV and the anion's p down by up to 0.6 in the five where those were compared, while another choice of orbitals often changes a share by 10 to 60% of itself."}, "notes": ["Our DFT code projects the states on free atoms' orbitals, made orthogonal by Löwdin's method, and our own script averages over energy, so counts and shares are approximate.", "A shell's centre is the mean energy of the middle 80% of its filled states, over all its element's atoms, and its marks are the means around their 10% and 90% points. Its count includes its share of the bonds, so a formally empty shell has one too.", "What a shell has below the lowest energy that is counted, as in the 2s bands of N, O and F, is left out, so its count can be short.", "Energies are from the Fermi level, and states are counted down to −12 eV. A shell may have gaps between its marks, so its centre is a mean and needn't be a level. Weight in a distant band can pull a mark far out, and the centre too.", "The U lowers the filled states of the shell that it acts on and raises the empty ones, so these figures depend on its size.", "Densities of states are of both spins, and are converged to about 5%, except beside narrow peaks and in dips. Those at the Fermi level are averaged over about 0.1 eV, so beside a steep edge they take in its tail.", "The rest of the states lies in shells that aren't named, such as most elements' outer s, or in no orbital, as between the atoms. Most metals' empty p shells aren't projected on, so their neighbours' counts and shares take in part of that weight.", "These states are calculated without spin–orbit coupling, which would split Hf 5d and Ta 5d.", "The remaining notes are on the crystal's structure and ground state.", "r²SCAN+U can choose the wrong magnetic order, or give one to a crystal that really has none."], "caution": "The crystal's structure or ground state is in some doubt; see the notes after the results.", "values": {"filled_shells": {"Mn 3d": {"electrons_per_atom": 4.8, "centre_eV": -4.72, "lower_mark_eV": -6.6, "upper_mark_eV": -1.9}, "Hf 5d": {"electrons_per_atom": 1.7, "centre_eV": -4.86, "lower_mark_eV": -6.7, "upper_mark_eV": -2.7}, "Ta 5d": {"electrons_per_atom": 2.3, "centre_eV": -5.26, "lower_mark_eV": -6.9, "upper_mark_eV": -2.9}, "O 2p": {"electrons_per_atom": 4.9, "centre_eV": -4.0, "lower_mark_eV": -6.4, "upper_mark_eV": -1.9}}, "states_at_the_fermi_level_per_eV_per_atom": 0.15, "mean_states_per_eV_per_atom_in_ranges_from_the_fermi_level": {"−1.5 to 0 eV": 0.076, "−0.3 to 0 eV": 0.15, "0 to 0.3 eV": 0.19, "0 to 1.5 eV": 0.17}, "shares_at_the_fermi_level_percent": {"Mn 3d": 49, "O 2p": 39, "Ta 5d": 4, "Hf 5d": 2, "the rest": 6}, "states_at_the_fermi_level_per_eV_per_atom_of_its_element": {"Mn 3d": 0.43, "Hf 5d": 0.043, "Ta 5d": 0.07, "O 2p": 0.085}}, "structure": {"cell": {"a": 6.535, "b": 6.656, "c": 6.093}, "sites": [["Mn", "4k", 0, 0, 0.2502], ["Hf", "2b", 0.5, 0, 0], ["Ta", "2c", 0.5, 0, 0.5], ["O", "4g", 0.1827, 0, 0], ["O", "4h", 0.1909, 0, 0.5], ["O", "8n", 0, 0.3025, 0.26]], "relaxed_in": "r²SCAN+U (U = 1.7 eV on Mn)", "starting_structure": "a calculated one from the Alexandria database"}, "ground_state": {"method": "r²SCAN+U", "program": "our DFT code", "energy_above_hull_meV_per_atom": 71, "magnetic_order": "antiferromagnetic"}, "notes_on_the_results": {"notes": ["Within 1.5 eV of the Fermi level the density of states, per eV and atom and averaged over about 0.1 eV, is highest (0.53) at +1.05 eV. It stays above half of that from +0.88 to +1.18 eV. Within 1.5 eV of the Fermi level it is lowest (0.000) at the upper end of that range.", "The remaining notes are on the crystal's structure and ground state.", "The electrons with a U may settle in several states, and this is the lowest that a search found in this cell.", "The ground state's Fermi level lies about 0.7 eV above a gap of about 0.5 eV, with 2 electrons between them for every 24 atoms.", "The crystal comes out as a metal with its U, which suits insulators: a U favours moments, and an order of charges or orbitals that would open a gap can be missed."]}, "run_times": {"this_property": ["Our DFT code, r²SCAN+U single point with density of states (24 atoms, 6×6×6 k-mesh, 1,100-point k-mesh for the density of states, spin-polarised): 86 s on 16 vCPUs (AMD EPYC)."]}}